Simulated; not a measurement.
{"material": "amorphous Si₄₇Te₂₇Se₂₆", "nominal_atomic_percent": {"Se": 26.0, "Si": 47.0, "Te": 27.0}, "how_its_cells_were_made": "A learned potential (a NEP) cooled 6 melts of about 100 atoms (starting temperature 1200 K) at 0.7 K/ps, under 0.3 GPa, and another, PET-MAD, annealed them. VASP, in r²SCAN+rVV10 without spin, then relaxed each glass's atoms and volume at 0 K. The melts were cooled under a load, which was chosen to bring six trial glasses near their measured densities. So fast a quench leaves more disorder than a real glass has, and the composition may really crystallise or unmix.", "cell": "Number 6 of 6. One cell's values scatter about the glass's.", "atoms_in_the_cell": {"Se": 26, "Si": 47, "Te": 27}, "structure": {"method": "A learned potential's quench, last relaxed in r²SCAN+rVV10 by our DFT code.", "cubic_cell_side_angstrom": 14.471, "positions_angstrom": {"Se": [[0.59, 12.04, 5.98], [11.86, 2.11, 6.47], [3.9, 1.15, 10.62], [0.46, 9.14, 3.67], [4.49, 12.04, 11.77], [12.46, 5.55, 7.78], [6.62, 2.22, 4.59], [7.61, 12.26, 14.06], [4.11, 11.09, 0.75], [10.26, 1.75, 2.69], [13.89, 8.69, 6.93], [4.71, 6.0, 1.59], [13.21, 3.87, 2.53], [10.91, 6.74, 13.26], [5.86, 6.01, 5.3], [8.25, 6.08, 2.0], [0.16, 11.78, 1.09], [13.84, 8.19, 0.68], [8.88, 14.17, 10.89], [6.45, 8.55, 13.8], [9.73, 9.48, 1.1], [10.99, 2.86, 12.73], [9.59, 3.52, 9.24], [0.52, 8.4, 11.39], [7.75, 6.56, 10.76], [12.61, 0.25, 10.55]], "Si": [[11.37, 3.87, 10.68], [11.66, 6.22, 11.11], [8.94, 12.08, 9.9], [6.99, 4.08, 5.94], [9.27, 11.06, 2.76], [7.37, 14.13, 12.68], [10.83, 3.94, 7.34], [0.67, 14.03, 0.87], [7.1, 9.1, 8.03], [7.81, 8.21, 1.17], [13.75, 2.41, 7.76], [1.02, 9.81, 5.79], [2.31, 12.12, 12.52], [10.2, 11.61, 6.14], [13.93, 6.4, 11.73], [2.39, 7.7, 12.58], [6.12, 11.98, 4.96], [1.42, 14.46, 3.11], [0.33, 14.19, 10.14], [13.1, 6.4, 13.92], [4.24, 9.78, 2.61], [8.2, 12.97, 1.74], [1.96, 10.84, 0.02], [13.7, 4.34, 0.35], [8.55, 8.57, 9.9], [2.64, 5.39, 12.72], [0.03, 4.58, 7.27], [13.76, 7.47, 4.91], [6.0, 7.07, 12.12], [6.38, 8.88, 2.89], [6.77, 13.49, 6.67], [12.54, 1.69, 2.34], [7.6, 10.31, 4.24], [5.01, 14.24, 12.18], [0.28, 2.76, 11.55], [2.35, 12.8, 4.67], [4.42, 1.76, 5.19], [3.96, 11.03, 4.57], [1.06, 4.85, 11.12], [2.1, 14.25, 13.51], [6.29, 6.57, 3.14], [13.15, 0.72, 0.32], [1.75, 0.96, 11.53], [1.59, 8.52, 0.17], [13.09, 2.44, 9.98], [13.22, 2.61, 13.35], [9.51, 0.32, 1.07]], "Te": [[5.07, 4.74, 12.46], [8.96, 9.28, 6.15], [4.28, 0.56, 14.44], [3.65, 3.43, 6.89], [2.86, 2.09, 3.23], [0.98, 5.51, 5.12], [9.35, 4.95, 5.57], [1.78, 4.45, 0.45], [3.88, 14.03, 6.31], [11.32, 13.54, 14.28], [11.67, 7.01, 3.9], [7.89, 1.68, 14.08], [10.89, 7.85, 9.31], [1.73, 5.62, 8.82], [0.88, 0.52, 7.78], [9.13, 13.73, 5.53], [13.58, 0.22, 4.13], [2.77, 7.62, 2.41], [6.78, 11.65, 8.61], [11.11, 11.76, 8.51], [6.04, 3.64, 8.22], [0.63, 11.76, 10.63], [4.21, 8.5, 11.03], [3.42, 9.37, 6.42], [6.02, 13.48, 2.9], [8.77, 10.34, 11.68], [11.51, 11.23, 3.98]]}}, "density": {"method": "The volume that VASP's r²SCAN+rVV10 gave after the learned potential's quench.", "known_error": "It was about 4% under the measured density in 32 chalcogenide glasses and films.", "g_per_cm3": 3.74}, "thermal_conductivity": {"method": "Calculated by the harmonic theory of Allen and Feldman, in r²SCAN+rVV10 without spin, by our plane-wave PAW DFT code. That relaxed the cell's atoms again at its volume, to 0.003 eV/Å, and found its force constants by perturbation theory, at 300 eV and Γ. They were interpolated to 4×4×4 wavevectors, with the long-ranged forces of the Born charges. A mode's diffusivity sums its couplings to the others by the heat flux, and we gave that sum's delta function a Gaussian's standard deviation of 0.53 meV, which is four spacings of the lower half of the modes. The modes have Bose–Einstein statistics, and the structure is frozen at every temperature. Anharmonicity, the long free paths of sound waves, any electrons' heat and a film's interfaces are left out.", "known_error": "It usually reads low, and it failed its check on changes. For about 35 chalcogenide glasses and films at room temperature, it gave a median of about 0.75 of the measured value, and 0.6 to 1.15 for eight in ten. Most bulk selenides read about 0.7, as did Ge₂Sb₂Te₅, the best-measured film, while one laboratory's films and two Te-rich glasses mostly read high. It followed the changes among bulk Ge–Ga–Se glasses, but among like tellurides it did worse than assuming none. Other temperatures are unchecked, and many such glasses soften or crystallise below 600 K.", "at_300_k_w_per_m_k": 0.152, "along_x_y_and_z_at_300_k_w_per_m_k": [0.152, 0.162, 0.141], "by_temperature_w_per_m_k": {"100 K": 0.125, "150 K": 0.138, "200 K": 0.145, "250 K": 0.149, "300 K": 0.152, "400 K": 0.155, "500 K": 0.156, "600 K": 0.157}}, "dielectric_response": {"method": "Perturbation theory in r²SCAN+rVV10 by our DFT code, on one shifted k-point, with the ions' part from the harmonic modes at Γ. One soft mode can dominate that part in a cell.", "known_error": "These weren't checked against measurements, and defect levels in a quenched cell's gap can inflate them. In 99 chalcogenide cells the electronic constant was a median 6% above that of a method in VASP, and the static one 9%.", "electronic_dielectric_constant": 7.61, "static_dielectric_constant": 9.59, "mean_born_charges_e": {"Se": -1.42, "Si": 1.28, "Te": -0.86}}, "run_times": ["r²SCAN+rVV10 relaxation, perturbation theory with a field and Allen–Feldman sums in our DFT code (100 atoms): 702 s on 16 vCPUs (AMD EPYC)."]}